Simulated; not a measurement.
{"formula": "Ba2Zr6PCl17", "space_group": "I4/m", "property": "relaxed structure and formation energy", "method": {"name": "r²SCAN+rVV10", "program": "dft"}, "notes": ["A learned potential took the relaxation's first steps, and DFT finished it. No distortion of lower symmetry was looked for, except any that an order of spins or orbitals brings, so the crystal may be unstable against one.", "The hull is built from a list of measured and predicted phases of these elements, in the same method. Most of those were relaxed by a learned potential and then loosely by DFT, which in a few left the potential's cell as it was.", "In our tests the cohesive energies of 22 transition metals missed by 0.4 eV per atom on average, and a compound carries its elements' errors in proportion.", "A label such as Zr1 counts that element's sites, in the structure's order.", "Our list of phases has no other structure of this formula, so none was compared.", "r²SCAN+rVV10 can choose the wrong magnetic order, or give one to a crystal that really has none."], "caution": "Some of these results are doubtful; see the notes after them.", "structure": {"cell": {"a": 11.43, "c": 10.024}, "sites": [["Ba", "4d", 0, 0.5, 0.25], ["Zr", "4e", 0, 0, 0.24], ["Zr", "8h", 0.0807, 0.1928, 0], ["P", "2a", 0, 0, 0], ["Cl", "2b", 0, 0, 0.5], ["Cl", "8h", 0.1484, 0.4093, 0], ["Cl", "8h", 0.1212, 0.7048, 0], ["Cl", "16i", 0.0842, 0.2124, 0.2559]], "relaxed_in": "r²SCAN+rVV10", "before_relaxation": {"source": "a guess, made by putting other elements into another crystal's structure, and relaxing or resizing it with learned potentials", "space_group": "I4/m", "cell": {"a": 11.748, "c": 10.141}, "sites": [["Ba", "4d", 0, 0.5, 0.25], ["Zr", "4e", 0, 0, 0.2405], ["Zr", "8h", 0.0651, 0.1943, 0], ["P", "2a", 0, 0, 0], ["Cl", "2b", 0, 0, 0.5], ["Cl", "8h", 0.1272, 0.4085, 0], ["Cl", "8h", 0.1382, 0.7217, 0], ["Cl", "16i", 0.0672, 0.2113, 0.2535]]}}, "values": {"formation_energy_eV_per_atom": -2.269, "energy_above_hull_meV_per_atom": 45, "cohesive_energy_eV_per_atom": 4.81, "band_gap_eV": 0.48, "gap_is_direct": false, "least_direct_gap_eV": 0.53, "density_g_per_cm3": 3.69, "volume_Å3_per_atom": 25.19, "magnetic_order": "antiferromagnetic", "kind_of_order_is_decided_in_this_method": true, "net_moment_μB_per_formula_unit": 0.0, "dimensions_of_bonding": 3, "is_polar": false, "nearest_neighbours_Å": {"Zr–P": 2.39, "Zr–Cl": 2.57, "Ba–Cl": 3.2}, "neighbours": {"Ba": "12 Cl (4 at 3.20, 4 at 3.43 and 4 at 3.70 Å) [BaCl₁₂ cuboctahedron]", "Zr1 and Zr2": "1 P at 2.39 to 2.41 Å and 5 Cl at 2.57 to 2.62 Å [ZrPCl₅ octahedron, angles 81 to 95°]", "P": "6 Zr (4 at 2.39 and 2 at 2.41 Å)", "Cl1": "2 Zr at 2.61 Å (180° apart)", "Cl2": "1 Zr at 2.59 Å and 2 Ba at 3.20 Å", "Cl3": "2 Zr at 2.58 and 2.59 Å (82° apart) and 2 Ba at 3.70 Å", "Cl4": "2 Zr at 2.57 and 2.62 Å (82° apart) and 1 Ba at 3.43 Å"}, "shortest_distances_of_other_pairs_Å": {"Zr–Zr": 3.38}, "lowest_mixture_of_other_formulas": [{"formula": "Zr6PCl15", "space_group": "Im-3m", "share_of_atoms": 0.564, "formation_energy_eV_per_atom": -2.158, "structure_is_by_analogy": true}, {"formula": "BaCl2", "space_group": "Pnma", "share_of_atoms": 0.231, "formation_energy_eV_per_atom": -3.03, "structure_is_from": "the Materials Project"}, {"formula": "ZrCl2", "space_group": "R3m", "share_of_atoms": 0.173, "formation_energy_eV_per_atom": -2.04, "structure_is_from": "the Materials Project"}, {"formula": "Zr3P2", "space_group": "Pnma", "share_of_atoms": 0.032, "formation_energy_eV_per_atom": -1.407, "structure_is_by_analogy": true}], "energy_above_that_mixture_meV_per_atom": 45}, "notes_on_the_results": {"notes": ["Through its 12 Cl, Ba shares faces with 2 Ba and 4 Zr, and corners with 8 Zr. Through its 1 P and 5 Cl, Zr1 shares edges with 4 Zr, and corners with 4 Ba and 2 Zr (Zr–P/Cl–Zr 180°). Through its 1 P and 5 Cl, Zr2 shares faces with 2 Ba, edges with 4 Zr, and corners with 2 Ba and 1 Zr (Zr–P–Zr 180°).", "The formation energy is relative to bcc Ba, ω-Zr (lower in r²SCAN+rVV10 than its usual form), black P (measured enthalpies usually start from red P or else from white P, which lies higher) and Cl₂ molecules.", "The band gap is indirect, from the zone-boundary point k = (0.5, 0.5, 0.5) to the zone-boundary point k = (1, 0, 0). The least direct gap lies at the zone-boundary point k = (0.5, 0.5, 0.5). Here k is in the reciprocal axes of the conventional cell.", "In r²SCAN+rVV10, a gap as narrow as this crystal's is often half the real one, or less."], "on_the_method": {"known_error": "On compounds with a large volume per atom in our tests, it missed measured formation enthalpies by 0.06 eV per atom and volumes by 1.7% on average. Its competing phases and elements may have used any of our builds. Put on one zero, their energies agreed within 0.13 meV per atom in nine of ten, but about one magnetic run in fifty ended in another state."}}, "run_times": {"relaxation_and_ground_state": ["The learned potential PET-MAD, first guess at the structure, which DFT may not use (26 atoms): 12 s on 4 vCPUs (Intel Xeon).", "r²SCAN+rVV10 single point, 10 runs: from 12 s (26 atoms, 3×3×3 k-mesh, spin-polarised) to 42 s (52 atoms, 16 k-points, spin-polarised, light settings) on 16 vCPUs (Intel Xeon), summing to 3.9 min.", "r²SCAN+rVV10 single point (26 atoms, 3×3×3 k-mesh, light settings): 20 s on 4 vCPUs (Intel Xeon).", "r²SCAN+rVV10 relaxation (26 atoms, 3×3×3 k-mesh, spin-polarised, 8 steps): 27 s on 16 vCPUs (Intel Xeon).", "r²SCAN+rVV10 single point with band energies, 2 runs (26 atoms, 4×4×4 k-mesh, spin-polarised): 74 s (bands at 30 k-points) and 76 s (bands at 43 k-points) on 16 vCPUs (Intel Xeon).", "Together these used 1.9 vCPU-hours."]}}